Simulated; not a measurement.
{"formula": "La6Pt13Zn4", "space_group": "Im-3m", "property": "electric field gradients and quadrupole couplings", "method": {"name": "r²SCAN", "program": "dft", "known_error": "These runs use's own PAW data, which differ from the ground state's."}, "notes": ["The gradients are for atoms at rest. Vzz is the tensor's principal value of largest size. A coupling is the size of eQVzz/h, for the isotope's tabulated quadrupole moment Q (Stone, IAEA, INDC(NDS)-0833, 2021). A site's number counts its element's sites in the structure's order.", "Spin–orbit coupling is left out, which can move the gradients at and beside Pt. In our tests it moved some heavy elements' by next to nothing, and Bi's in Bi₂Se₃ by over half."], "caution": "Some of these results are doubtful; see the notes after them.", "values": {"sites": {"La": {"Vzz_1e21_V_per_m2": 12.1, "asymmetry": 0.0, "isotope": "139La", "quadrupole_coupling_size_MHz": 60.1, "highest_NQR_line_MHz": 12.9}, "Pt1": {"Vzz_1e21_V_per_m2": 0.0}, "Pt2": {"Vzz_1e21_V_per_m2": 34.9, "asymmetry": 0.21, "Vzz_axis": "along ⟨110⟩"}, "Zn": {"Vzz_1e21_V_per_m2": 10.6, "asymmetry": 0.0, "isotope": "67Zn", "quadrupole_coupling_size_MHz": 31.4, "highest_NQR_line_MHz": 9.41}}}, "structure": {"cell": {"a": 9.721}, "sites": [["La", "12e", 0.3036, 0, 0], ["Pt", "2a", 0, 0, 0], ["Pt", "24h", 0, 0.3243, 0.3243], ["Zn", "8c", 0.25, 0.25, 0.25]], "relaxed_in": "r²SCAN", "starting_structure": "a guess, made by putting other elements into another crystal's structure, and relaxing or resizing it with learned potentials"}, "ground_state": {"method": "r²SCAN", "program": "dft", "energy_above_hull_meV_per_atom": 0, "magnetic_order": "none"}, "notes_on_the_results": {"notes": ["By Löwdin's projections in the DFT code, Pt2's d orbitals hold 9.09 electrons, and dxy + dx²−y² − (dxz + dyz)/2 − dz² is −0.08, with z along the axis of Vzz. These counts move charge from anions to cations, so they compare only between sites with like neighbours, and to about 0.03 electron. A positive imbalance makes Vzz more positive, but uneven p orbitals, which aren't counted, often outweigh it.", "The gradient at Pt2 is what is left of large parts that cancel.", "At La and Zn, a coarser mesh of k-points may change the gradient by up to a quarter, or by 0.04 × 10²¹ V/m² where it is small.", "We haven't compared a gradient at Pt2 with measurement, so the known error doesn't cover it."]}, "run_times": {"this_property": ["r²SCAN single point with electric field gradients (23 atoms, 8×8×8 k-mesh): 2.9 min on 4 vCPUs (Intel Xeon).", "r²SCAN single point with electric field gradients on a coarser k-mesh as a check (23 atoms, 6×6×6 k-mesh): 30 s on 4 vCPUs (Intel Xeon).", "r²SCAN single point (23 atoms, 6×6×6 k-mesh): 61 s on 4 vCPUs (Intel Xeon).", "Together these used 17 vCPU-minutes."]}}